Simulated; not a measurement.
{"formula": "MnTi(PO4)2", "space_group": "R3", "property": "refractive index and optical absorption", "method": {"name": "r²SCAN+U by independent particles, moved to HSE06's gap, without excitons, local fields, phonons or spin–orbit coupling", "program": "dft", "known_error": "We have no test on magnets, and in our tests on 54 other crystals with direct gaps over 1.2 eV, it missed the refractive index measured below the gap by 3% on average."}, "notes": ["In a magnet one shift for all transitions is crude, and those within an ion's own shell, which colour many such crystals, are missing.", "The onsets share the error of HSE06's gap. In our tests on 44 magnetic insulators of 3d metals, HSE06 missed the measured gap, mostly an edge of absorption, by 0.7 eV on average, and was usually too wide.", "Coordinates of k are in the reciprocal axes of the conventional cell.", "The remaining notes are on the crystal's structure and ground state.", "In our tests on oxides of divalent Mn or Ni, the gap in r²SCAN with a U was mostly too narrow, by up to 1.8 eV.", "r²SCAN+U can choose the wrong magnetic order, or give one to a crystal that really has none."], "caution": "The crystal's structure or ground state is in some doubt; see the notes after the results.", "values": {"refractive_index_at_long_wavelengths": 1.82, "electronic_permittivity": 3.33, "refractive_index_at_589_nm": 1.89, "refractive_index_at_589_nm_by_polarisation": {"across c": 1.88, "along c": 1.9}, "birefringence_at_long_wavelengths": 0.023, "birefringence_at_589_nm": 0.022, "abbe_number": null, "onset_of_direct_absorption_at_1_per_μm_eV": 2.58, "onset_above_band_gap_eV": 0.33, "onset_of_direct_absorption_at_10_per_μm_eV": 2.98, "direct_absorption_at_589_nm_per_μm": 0, "efficiency_of_an_ideal_solar_cell_0.5_μm_thick_by_direct_absorption_percent": 7.2}, "structure": {"cell": {"a": 8.612, "c": 20.984}, "sites": [["Mn", "3a", 0, 0, 0], ["Mn", "3a", 0, 0, 0.142], ["Mn", "3a", 0, 0, 0.498], ["Ti", "3a", 0, 0, 0.349], ["Ti", "3a", 0, 0, 0.6437], ["Ti", "3a", 0, 0, 0.8526], ["P", "9b", 0.0351, 0.3673, 0.9118], ["P", "9b", 0.0454, 0.6735, 0.413], ["O", "9b", 0.0124, 0.2201, 0.1837], ["O", "9b", 0.0262, 0.1838, 0.919], ["O", "9b", 0.0192, 0.8382, 0.4186], ["O", "9b", 0.1458, 0.4789, 0.9704], ["O", "9b", 0.1456, 0.6717, 0.4739], ["O", "9b", 0.1691, 0.7027, 0.3562], ["O", "9b", 0.1638, 0.7, 0.7352], ["O", "9b", 0.1571, 0.4946, 0.2472]], "relaxed_in": "r²SCAN+U (U = 1.7 eV on Mn and 1.4 eV on Ti)", "starting_structure": "a calculated one from the Materials Project"}, "ground_state": {"method": "r²SCAN+U", "program": "dft", "energy_above_hull_meV_per_atom": 14, "magnetic_order": "ferrimagnetic", "kind_of_order_is_decided_in_this_method": false}, "notes_on_the_results": {"notes": ["Every transition is moved up by 0.99 eV, which makes the least direct gap 2.27 eV, as in HSE06. That is also its band gap, to within 0.02 eV.", "The transition across r²SCAN+U's least direct gap, at the zone-boundary point k = (0.5, 0, 0.5), is forbidden or nearly so: its Kane energy 2|p|²/m is under 0.01 eV. The first transition at that point whose mean Kane energy is 1 eV or more lies 2.85 eV higher.", "Direct absorption that is under 1 per μm, but can still matter in a thick piece, begins at the least direct gap of 2.27 eV.", "Some polarisation reaches 1 per μm at 2.30 eV, and each has done so by 2.51 eV. But they don't all reach it at once until 2.93 eV. By axis, it is first reached at 2.30 eV across c and 2.51 eV along c.", "Up to 9 eV, the mean ε₂, smoothed, has peaks of 0.49 at 3.0 eV, 0.49 at 3.8 eV and 2.8 at 5.1 eV.", "The mean index rises by 0.0456 from 656 to 486 nm, for an Abbe number of 19.5, which doesn't count, since the crystal absorbs at or near those wavelengths.", "Sunlight (AM1.5G) offers 9.7 mA/cm² above the band gap of 2.25 eV, of which a film 500 nm thick on a mirror, with no reflection at its front, absorbs 4.0. With only the radiative loss of a perfect absorber with that gap, a film's efficiency would be 7.2%.", "The remaining notes are on the crystal's structure and ground state.", "The magnetic order is undecided, since the lowest states are too close to rank with confidence."]}, "run_times": {"this_property": ["HSE06 single point with band energies (36 atoms, 16 k-points, bands at 3 k-points, spin-polarised): 2.4 min on 16 vCPUs (AMD EPYC).", "r²SCAN+U single point with independent-particle optics, 2 runs (36 atoms, 128 k-points, spin-polarised): 2.5 min (1 k-point for the optics, 75 empty bands) and 42 min (130 empty bands) on 16 vCPUs (AMD EPYC).", "Together these used 12 vCPU-hours."]}}